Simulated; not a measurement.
{"formula": "Lu3Y5O12", "space_group": "P1", "property": "spin–orbit splittings at the band edges", "method": {"name": "r²SCAN with spin–orbit coupling", "program": "dft", "known_error": "In our tests on 11 semiconductors with no atom heavier than tellurium, r²SCAN's split-off energies were typically 5% under the measured ones (in Carrier and Wei, arXiv:cond-mat/0403409), while its gaps are usually too narrow, and its spin splittings have had only one test against measurement (Sakano et al., arXiv:1205.3005)."}, "notes": ["The bands, and so the gap, were made self-consistent with spin–orbit coupling, with no atom moved.", "r²SCAN puts lutetium's filled 4f level too high, so it may form the valence top here or mix into it, where a real crystal's doesn't.", "Coordinates of k are in the reciprocal axes of the conventional cell.", "The remaining notes are on the crystal's structure and ground state.", "The gap in r²SCAN is typically 20 to 30% too narrow, by our tests."], "structure": {"cell": {"a": 9.106, "b": 9.097, "c": 9.114, "alpha": 109.45, "beta": 109.54, "gamma": 109.42}, "sites": [["Lu", "1a", 0, 0, 0], ["Lu", "1a", 0.0335, 0.8156, 0.2806], ["Lu", "1a", 0.2481, 0.7827, 0.9656], ["Lu", "1a", 0.314, 0.2822, 0.5297], ["Lu", "1a", 0.533, 0.7504, 0.7176], ["Lu", "1a", 0.8152, 0.2813, 0.0314], ["Y", "1a", 0.0323, 0.315, 0.782], ["Y", "1a", 0.0653, 0.564, 0.4988], ["Y", "1a", 0.2815, 0.5325, 0.2494], ["Y", "1a", 0.2835, 0.0317, 0.7475], ["Y", "1a", 0.5009, 0.5013, 0.9977], ["Y", "1a", 0.5302, 0.2482, 0.2148], ["Y", "1a", 0.5627, 0.0638, 0.4984], ["Y", "1a", 0.7519, 0.7831, 0.4685], ["Y", "1a", 0.7823, 0.5343, 0.7528], ["Y", "1a", 0.7819, 0.0306, 0.2456], ["O", "1a", 0.0103, 0.5241, 0.7083], ["O", "1a", 0.0131, 0.7931, 0.5188], ["O", "1a", 0.026, 0.7645, 0.0243], ["O", "1a", 0.0384, 0.5629, 0.2333], ["O", "1a", 0.0533, 0.2588, 0.0108], ["O", "1a", 0.0565, 0.0769, 0.2795], ["O", "1a", 0.2403, 0.2614, 0.7339], ["O", "1a", 0.2458, 0.0407, 0.9849], ["O", "1a", 0.2727, 0.4885, 0.4783], ["O", "1a", 0.2932, 0.5785, 0.0209], ["O", "1a", 0.3095, 0.0199, 0.5048], ["O", "1a", 0.3288, 0.8035, 0.7645], ["O", "1a", 0.5073, 0.9856, 0.2133], ["O", "1a", 0.5105, 0.8033, 0.4935], ["O", "1a", 0.5218, 0.5017, 0.2592], ["O", "1a", 0.5402, 0.3045, 0.4786], ["O", "1a", 0.5511, 0.5452, 0.7886], ["O", "1a", 0.5562, 0.2713, 0.9763], ["O", "1a", 0.7394, 0.0008, 0.9742], ["O", "1a", 0.7563, 0.7614, 0.2058], ["O", "1a", 0.7706, 0.2926, 0.7839], ["O", "1a", 0.7958, 0.7757, 0.7222], ["O", "1a", 0.8136, 0.3018, 0.2888], ["O", "1a", 0.8238, 0.0638, 0.518]], "relaxed_in": "r²SCAN", "starting_structure": "a guess, made by putting other elements into another crystal's structure, and relaxing or resizing it with learned potentials"}, "values": {"r²SCAN_gap_without_the_coupling_eV": 4.42, "r²SCAN_gap_with_the_coupling_eV": 4.28, "valence_top_at": "near k = (0.17, 0.13, −0.17)", "conduction_bottom_at": "Γ", "valence_spin_splitting_meV": 42, "valence_spin_splitting_coefficient_α_eV_Å": 0.19, "conduction_spin_splitting_meV": 0, "conduction_spin_splitting_coefficient_α_eV_Å": "under 0.05"}, "ground_state": {"method": "r²SCAN", "program": "dft", "energy_above_hull_meV_per_atom": 2, "magnetic_order": "none"}, "notes_on_the_results": {"notes": ["Without the coupling, neither edge is a threefold level that lies clear of the other bands, so no split-off energy is given.", "Spins at the valence edge: the band's two branches lie 42 meV apart. The edge lies 0.176 Å⁻¹ from Γ, where time reversal makes them meet, and 19 meV higher than the band there. Near Γ they part by 2αk, with a linear coefficient α of 0.19 eV Å roughly along [1 1 0], 0.06 roughly along [1 −3 −3], and next to nothing at right angles to both. The spins keep mostly to one axis, roughly along [3 2 −2]. Their component along it makes up 95% of their squared length, with each direction of k weighted by its splitting squared. But the spin–orbit field that splits the branches keeps less to one axis than the spins do, since they follow it more fully along some axes than along others. The field's share, which is the largest α² over the sum of α² along α's three principal axes, is 90%, and counts as the overall share. Rashba's pattern makes up 13% of the spins' squared length, with the same weights.", "Spins at the conduction edge: the band's two branches lie within 1 meV of each other. Near Γ they have no splitting that is linear in k, or one with a coefficient under 0.05 eV Å."]}, "run_times": {"this_property": ["r²SCAN+SOC single point with band energies (40 atoms, 3×3×3 k-mesh, with a search for the band edges over many further k-points): 5.2 min on 16 vCPUs (AMD EPYC)."]}}